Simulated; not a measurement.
{"formula": "NaNO2", "space_group": "Imm2", "property": "the optical frequencies, with the atoms that move in each", "method": {"name": "lattice dynamics at Γ, starting from the crystal as relaxed in revPBE+D3", "program": "our DFT code", "run_in": "revPBE+D3", "as_run": ["Our DFT code calculated the vibrations at Γ by perturbation theory in revPBE+D3, for the relaxed crystal."], "in_general": "The harmonic frequencies at the zone centre of the primitive cell are calculated in the ground state's own method and magnetic order, for a metal or an insulator. They leave out the longitudinal shift, anharmonicity and the rest of the zone, so they can't show that a crystal is stable. Against 15 or more crystals' measurements, r²SCAN's and HSE06's highest frequency was typically 2 or 3% off, more if soft. Our DFT code gives the force constants, or VASP the forces on displaced atoms, from which our own scripts take them. The scripts impose the crystal's symmetry and the acoustic sum rule, and find the modes."}, "notes": ["Our DFT code calculated the vibrations at Γ by perturbation theory in revPBE+D3, for the relaxed crystal."], "structure": {"cell": {"a": 3.561, "b": 5.488, "c": 5.598}, "sites": [["Na", "2a", 0, 0, 0], ["N", "2a", 0, 0, 0.463], ["O", "4d", 0, 0.1943, 0.5863]], "relaxed_in": "revPBE+D3", "starting_structure": "a measured one from the Crystallography Open Database"}, "values": {"lowest_optical_vibration_at_Γ_in_cm⁻¹": 130, "highest_vibration_at_Γ_without_the_longitudinal_shift_in_cm⁻¹": 1313}, "notes_on_the_results": {"notes": ["Optical vibrations at Γ in cm⁻¹, each with the element that has the largest share of its kinetic energy: 130 (100% O), 149 (62% Na), 157 (60% O), 198 (58% O), 204 (67% Na), 248 (52% N), 809 (83% O), 1191 (64% N), 1313 (53% N). In a polar crystal these are the transverse frequencies.", "Each element's frequency in cm⁻¹, if one of its atoms moved in every primitive cell, all in step, with the other atoms held, as a root mean square over sites and directions: Na 150, N 812 and O 571. That leaves out the forces between an atom and its own copies, the nearest 3.6 Å away, so an atom that moved alone could be far faster. The root mean square of all the frequencies at Γ, with the three acoustic ones as zero, is 578 cm⁻¹."]}, "run_times": {"this_calculation": ["Our DFT code, revPBE+D3 DFPT Γ-point phonons with their ground state (4 atoms, 256 k-points): 22 s on 4 vCPUs (AMD EPYC)."]}}